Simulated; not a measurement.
{"defect": "interstitial C", "place": "3.6 Å into the 4H-SiC from interface 2, the C face, (000-1), of 4H-SiC under SiO₂", "stack": "SiO₂ on the polar faces of 4H-SiC (model 3)", "series": ["interstitial C in a stack of SiO₂ on the polar faces of 4H-SiC (model 3), by its depth at interface 2, the C face, (000-1), of 4H-SiC under SiO₂"], "model": "The clean cell has 280 atoms and is 11.1 × 11.1 Å in the plane. It repeats 15 Å of 4H-SiC and 12 Å of amorphous SiO₂, with no vacuum. In the plane the 4H-SiC has r²SCAN's lattice constant (a = 3.078 Å). The film is one small, fully bonded network of about 2.2 g/cm³, which stands in for the glass. Interface 1 has 11 Si–O bonds to the film, with one C adatom on a hollow between three Si (the H3 site). Interface 2 has six C–Si and three C–O bonds to the film. The cell is one of 48 networks that were annealed by switching bonds under a model of springs, with eight H atoms on chosen sorts of site. The learned potential PET-MAD relaxed the lowest, and r²SCAN chose among eight for a low energy, a clean gap, a small field in the channel and a usual density. The cell was aged until 47 anneals and pushes with PET-MAD proposed nothing that r²SCAN put 0.01 eV lower. r²SCAN then relaxed its atoms and its period. A real interface has many local structures, and this is only one.", "method": "Plane-wave PAW DFT in our DFT code, with waves that fade out about a cutoff of 510 eV and end at 561, the one k-point (¼, ¼, ¼) and 0.01 eV of Gaussian smearing. The meta-GGA r²SCAN and the screened hybrid HSE06 each relaxed all the atoms, at a fixed lattice. The learned potential PET-MAD, which knows no charge, relaxed 70 starts near this site and proposed 32 forms. Rough neutral single points, and then the relaxed states' orbitals, suggested which charges could be stable with the Fermi level between about -0.3 and 3.4 eV on HSE06's scale below. No charge past ±4 was tried, nor past ±2 in a cell that differs from the clean one only by an O atom or an added H. r²SCAN relaxed the likeliest forms, and some that were built by rule, with the charge +4, +3, +2, +1, 0, −1 or −2. In each charge that it held, it also relaxed any new form among the lowest two that another learned potential found from those forms and 32 or more distortions. That search had two rounds, whose starts and forms are counted together, repeats included. The second had more and other distortions, and handed up to twice as many forms to r²SCAN. In the end each charge's Gaussian was moved across the layers from the defect's centre, by its fitted dipole over that charge and by 4 Å at most. The dipole was fitted again there, and that correction is the one used unless it gave a lower energy. The forms were then ranked again. HSE06 relaxed the lowest of them and further starts, with the charge +2, +1, 0, −1 or −2. Each charge's lowest state was then solved again, in every functional, with a free spin and a search for lower electronic states. A charge counts only if it stays at the defect. Its periodic images are removed by this study's own solution of Komsa and Pasquarello's model, with a Gaussian charge and a fitted dipole between layers of calculated permittivity, lined up at the far atoms. As a check, HSE06 relaxed each state again in a cell of twice the area, without that search. A layer's band edges are calculated apart, in the same functional on a k-mesh, and lined up by the potential at its inner atoms. They are the bulk material's, and lack a thin layer's confinement, though a monolayer's are those of the lone sheet. A crystal's have r²SCAN's shift from spin–orbit coupling, which nothing else has, and a glass's lie in the tails of its bands. No energy has vibrations or temperature.", "known_errors": "Against 10 measured levels of dangling bonds at Si and SiC under SiO₂, HSE06 was 0.58 eV off on average (28% of the gap). That failed our check, as it did no better between like cases than predicting no change. On Si its +1/0 levels were on average 0.31 eV too low (28%), and its 0/−1 levels 0.13 eV too high (12%). On SiC those of a C adatom over a second-layer C, which may not be the measured centre, were 2.01 eV too high (62%). On the hollow site, which was tried afterwards, its +1/0 level was 0.43 eV too low (13%), and its 0/−1 level 0.92 eV too high (28%). Against 46 measured levels of main-group defects in bulk crystals, placed in the middle of such stacks' channels, HSE06 gave a value for 43, and was 0.13 eV off on average (7% of the gap). That missed our marks, but beat predicting no change between like cases. Against 24 measured levels of transition metals placed likewise, HSE06 was 0.18 eV off on average (13% of the gap). That passed our check. Against 9 measured levels in insulators, which are less surely assigned, HSE06 gave a value for 7, and was 0.54 eV off on average (8% of the insulator's calculated gap), mostly too low. That missed our marks, but beat predicting no change between like cases. Against 36 measured valence offsets at insulators, HSE06 was 0.73 eV off on average (36% of their size), mostly too low. That missed our marks, but beat predicting no change between like cases. HSE06's isotropic hyperfine couplings were a median of 22% from 9 measured ones. That missed our marks, but beat predicting no change between like cases. This stack's HSE06 barrier for holes from 4H-SiC into amorphous SiO₂, at its (0001) face, is 0.30 eV (11%) under the median of 4 laboratories' measurements, which span 1.1 eV. This stack's HSE06 barrier for electrons from the valence edge of 4H-SiC into amorphous SiO₂, at its (0001) face, is 1.05 eV (18%) under one laboratory's measurement. A 4×4 k-mesh moved r²SCAN's formation energies of seven defects by up to 0.03 eV (about 1%) in a stack on Si that is 12 Å wide, and a Si vacancy's by 0.18 eV (about 5%) in one of 11 Å. The search for forms had one round unless the method says two, and it can miss a lower one, above all in a glass. After one round, a harder search put some charge over 0.1 eV lower in r²SCAN in 18 of 70 random defects, by 0.55 eV on average (19% of those formation energies) and up to 1.3. After two, a third round did so in 8 of 50 others, by 0.47 eV on average (23% of those formation energies) and up to 1.0. A state with fewer than two unpaired electrons had our DFT code's light search for lower electronic states, and its standard one lowered none of 180 such states. In 139 defects, VASP's r²SCAN levels on the same structures differed by 0.02 eV on average (0.8% of the first layer's HSE06 gap).", "notes": ["In HSE06 these atoms have left their sites in the clean stack, by up to 1.6 Å: in charge −1 and −2, O272. The energies and levels of such a charge include that rearrangement.", "A cell of twice the area moves HSE06's energy of charge −1 by -0.18 eV, so the values aren't converged to better than that.", "In charge −1 it lies 0.7 Å into the 4H-SiC from interface 2, the C face, (000-1), of 4H-SiC under SiO₂.", "In charge −2 it lies 0.7 Å into the 4H-SiC from interface 2, the C face, (000-1), of 4H-SiC under SiO₂."], "conventions": "Edges, levels and orbitals count from each functional's own valence edge of 4H-SiC, where that layer comes nearest to the defect. A formation energy has the Fermi level there, and exchanges atoms with graphite. A solid element has its r²SCAN structure, a dense k-mesh, and no spin unless it's Cr, Mn, Fe, Co or Ni. Atoms keep their numbers in the clean stack. The near atoms' places count from the defect's centre, with z across the layers. Each is at its periodic image nearest that, so a bond may cross the cell's edge. An IAO charge is an atom's charge in our DFT code's intrinsic atomic orbitals. A distortion includes any shift of whole layers against each other, which so small a cell can exaggerate.", "band_edges_eV": {"HSE06": {"4H-SiC": {"valence": 0.0, "conduction": 3.13}, "amorphous SiO₂": {"valence": -2.69, "conduction": 4.78}}, "HISS": {"4H-SiC": {"valence": 0.0, "conduction": 3.67}, "amorphous SiO₂": {"valence": -3.04, "conduction": 5.5}}, "TASK": {"4H-SiC": {"valence": 0.0, "conduction": 2.96}, "amorphous SiO₂": {"valence": -2.49, "conduction": 6.0}}, "r²SCAN": {"4H-SiC": {"valence": 0.0, "conduction": 2.6}, "amorphous SiO₂": {"valence": -2.26, "conduction": 4.1}}, "G₀W₀ from HSE06, in the bulk crystal, on HSE06's scale, with no like correction to the defect's levels": {"known_error": "G₀W₀'s edges aren't shown to be better than the hybrids'. It has no vertex terms or vibrations, its gap of Si is 1.41 eV, or 26% over the 1.12 measured at room temperature, and a start from r²SCAN made seven crystals' gaps 6 to 15% narrower.", "4H-SiC": {"valence": -0.68, "conduction": 3.01}}}, "lowest held charges as the Fermi level rises through the gap of 4H-SiC": {"HSE06": ["+2", "+1", "0", "−1", "−2"], "HISS": ["+2", "+1", "0", "−1", "−2"], "TASK": ["+2", "+1", "0", "−1", "−2"], "r²SCAN": ["+2", "+1", "0", "−1", "−2"]}, "charge_transition_levels": [{"charges": "+2/+1", "eV": {"HSE06": 0.81, "HISS": 0.96, "TASK": 0.59, "r²SCAN": 0.46}, "against 4H-SiC": {"in the gap": ["HSE06", "HISS", "TASK", "r²SCAN"]}, "in_HSE06": {"both_charges_can_be_the_lowest": true, "from the edges of 4H-SiC, eV": {"over_valence": 0.81, "under_conduction": 2.33}, "from the edges of amorphous SiO₂, eV": {"over_valence": 3.5, "under_conduction": 3.98}, "at the fixed atoms of charge +2": {"relaxation_energy_eV": 0.59}, "at the fixed atoms of charge +1": {"vertical_level_eV": 0.14, "relaxation_energy_eV": 0.67}, "eV in a cell of twice the area": 0.77}}, {"charges": "+1/0", "eV": {"HSE06": 1.5, "HISS": 1.82, "TASK": 1.24, "r²SCAN": 1.2}, "against 4H-SiC": {"in the gap": ["HSE06", "HISS", "TASK", "r²SCAN"]}, "in_HSE06": {"both_charges_can_be_the_lowest": true, "mass_weighted_distortion_angstrom_root_u": 3.0, "note": "The two charges differ in their bonds, so the distortion and any relaxation energy include that rebonding, which may have a barrier.", "from the edges of 4H-SiC, eV": {"over_valence": 1.5, "under_conduction": 1.63}, "from the edges of amorphous SiO₂, eV": {"over_valence": 4.19, "under_conduction": 3.28}, "at the fixed atoms of charge +1": {"vertical_level_eV": 2.2, "relaxation_energy_eV": 0.7}, "at the fixed atoms of charge 0": {"vertical_level_eV": 0.71, "relaxation_energy_eV": 0.79}, "eV in a cell of twice the area": 1.47}}, {"charges": "0/−1", "eV": {"HSE06": 1.82, "HISS": 2.1, "TASK": 1.69, "r²SCAN": 1.41}, "against 4H-SiC": {"in the gap": ["HSE06", "HISS", "TASK", "r²SCAN"]}, "in_HSE06": {"both_charges_can_be_the_lowest": true, "mass_weighted_distortion_angstrom_root_u": 17.5, "note": "The two charges differ in their bonds, so the distortion and any relaxation energy include that rebonding, which may have a barrier.", "from the edges of 4H-SiC, eV": {"over_valence": 1.82, "under_conduction": 1.31}, "from the edges of amorphous SiO₂, eV": {"over_valence": 4.51, "under_conduction": 2.96}, "at the fixed atoms of charge 0": {"vertical_level_eV": 2.96, "relaxation_energy_eV": 1.13}, "at the fixed atoms of charge −1": {"vertical_level_eV": 0.45, "relaxation_energy_eV": 1.37}, "eV in a cell of twice the area": 1.66}}, {"charges": "−1/−2", "eV": {"HSE06": 2.61, "HISS": 3.05, "TASK": 2.34, "r²SCAN": 2.24}, "against 4H-SiC": {"in the gap": ["HSE06", "HISS", "TASK", "r²SCAN"]}, "in_HSE06": {"both_charges_can_be_the_lowest": true, "mass_weighted_distortion_angstrom_root_u": 2.2, "from the edges of 4H-SiC, eV": {"over_valence": 2.61, "under_conduction": 0.52}, "from the edges of amorphous SiO₂, eV": {"over_valence": 5.3, "under_conduction": 2.17}, "at the fixed atoms of charge −1": {"vertical_level_eV": 3.32, "relaxation_energy_eV": 0.71}, "at the fixed atoms of charge −2": {"vertical_level_eV": 1.93, "relaxation_energy_eV": 0.68}, "eV in a cell of twice the area": 2.78}}], "U = E(q+1) + E(q−1) − 2E(q), in eV, by q": {"+1": {"HSE06": 0.69, "HISS": 0.86, "TASK": 0.65, "r²SCAN": 0.74}, "0": {"HSE06": 0.32, "HISS": 0.28, "TASK": 0.45, "r²SCAN": 0.21}, "−1": {"HSE06": 0.79, "HISS": 0.95, "TASK": 0.65, "r²SCAN": 0.83}}, "charge_states": [{"charge": "+2", "formation_energy_eV": {"HSE06": 3.62, "HISS": 3.37, "r²SCAN": 4.17}, "in_HSE06": {"net_spin_moment_mu_B": 0, "atoms": [{"atom": "C281", "bonds_angstrom": {"C39": 1.245, "Si60": 1.967, "Si46": 2.007, "Si55": 2.03}, "bond_angles_degrees": [97.5, 98.6, 107.9, 114.2, 116.8, 117.5], "iao_charge": -0.55}, {"atom": "C39", "bonds_angstrom": {"C281": 1.245, "Si24": 1.808}, "bond_angles_degrees": [172.3], "iao_charge": -0.03, "iao_charge_in_the_clean_stack": -1.05}, {"atom": "Si46", "bonds_angstrom": {"C61": 1.826, "C31": 1.834, "C32": 1.854, "C281": 2.007}, "bond_angles_degrees": [97.2, 106.1, 107.1, 111.9, 113.6, 118.6], "iao_charge": 1.13, "iao_charge_in_the_clean_stack": 1.06}, {"atom": "Si55", "bonds_angstrom": {"C70": 1.845, "C40": 1.847, "C37": 1.849, "C281": 2.03}, "bond_angles_degrees": [94.6, 107.1, 107.8, 112.4, 116.3, 116.4], "iao_charge": 1.11, "iao_charge_in_the_clean_stack": 1.05}, {"atom": "Si60", "bonds_angstrom": {"C75": 1.835, "C45": 1.845, "C44": 1.856, "C281": 1.967}, "bond_angles_degrees": [97.1, 106.0, 106.0, 113.8, 115.1, 116.2], "iao_charge": 1.11, "iao_charge_in_the_clean_stack": 1.05}], "new_bonds_angstrom": {"C39–C281": 1.24, "Si46–C281": 2.01, "Si55–C281": 2.03, "Si60–C281": 1.97}, "broken_bonds_angstrom": {"C39–Si46": 2.52, "C39–Si55": 2.52, "C39–Si60": 2.63}, "largest_move_of_a_host_atom_angstrom": {"within 5 Å": 0.87, "beyond": 0.18}, "localised_orbitals": [{"eV": 1.29, "spin": "both", "filling": 0.0, "share_on_the_near_atoms": 0.79, "largest_shares": {"C39": 0.39, "C281": 0.13, "Si60": 0.07}}, {"eV": 1.54, "spin": "both", "filling": 0.0, "share_on_the_near_atoms": 0.8, "largest_shares": {"C39": 0.37, "C281": 0.14, "Si55": 0.06}}], "included_correction_for_periodic_images_eV": 0.35, "near_atoms_angstrom": {"C281": [-0.02, -0.01, 0.03], "C39": [0.02, 0.11, -1.21], "Si46": [1.84, 0.59, 0.45], "Si60": [-0.49, -1.88, 0.43], "Si55": [-1.45, 1.39, 0.38], "Si84": [-0.04, 0.02, 2.86], "C70": [-1.33, 1.27, 2.21], "C61": [1.69, 0.54, 2.27], "C75": [-0.46, -1.73, 2.26], "Si24": [0.05, 0.04, -3.02], "C45": [0.86, -2.91, -0.29], "C31": [2.96, -0.72, -0.18], "C44": [-2.15, -2.17, -0.34], "C32": [2.09, 2.23, -0.37], "C40": [-0.89, 2.97, -0.38], "C37": [-3.02, 0.76, -0.38], "C1": [1.43, -1.23, -2.95]}}, "change of HSE06's formation energy in a cell of twice the area, eV": 0.05, "higher_forms_without_the_electronic_search": {"r²SCAN": [{"eV_higher": 0.03, "net_spin_moment_mu_B": 0, "new_bonds_angstrom": {"C39–C281": 1.26, "Si46–C281": 1.89, "Si55–C281": 1.9}, "broken_bonds_angstrom": {"C39–Si46": 2.68, "C39–Si55": 2.67}}, {"eV_higher": 0.12, "net_spin_moment_mu_B": 0, "new_bonds_angstrom": {"Si24–C281": 1.9, "C39–C281": 1.26, "Si55–C281": 2.02}, "broken_bonds_angstrom": {"Si24–C39": 2.85, "C39–Si55": 2.42}}, {"eV_higher": 0.24, "net_spin_moment_mu_B": 0, "new_bonds_angstrom": {"C6–C281": 1.48, "Si24–O251": 1.87, "Si24–C281": 1.8, "C39–C281": 1.46}, "broken_bonds_angstrom": {"C6–Si24": 2.51, "Si24–C39": 2.91}}, {"eV_higher": 1.59, "net_spin_moment_mu_B": 0, "new_bonds_angstrom": {"C39–C281": 1.42, "C44–C281": 1.4, "Si60–C281": 1.73}, "broken_bonds_angstrom": {"C39–Si46": 2.48, "C44–Si60": 2.84}}]}}, {"charge": "+1", "formation_energy_eV": {"HSE06": 4.43, "HISS": 4.33, "r²SCAN": 4.63}, "in_HSE06": {"net_spin_moment_mu_B": 1, "atoms": [{"atom": "C281", "bonds_angstrom": {"C39": 1.304, "Si60": 1.898, "Si46": 1.915, "Si55": 1.942}, "bond_angles_degrees": [97.5, 102.0, 103.8, 114.0, 116.8, 118.4], "iao_charge": -0.69}, {"atom": "C39", "bonds_angstrom": {"C281": 1.304, "Si24": 1.751}, "bond_angles_degrees": [171.0], "iao_charge": -0.22, "iao_charge_in_the_clean_stack": -1.05}, {"atom": "Si46", "bonds_angstrom": {"C61": 1.839, "C31": 1.859, "C32": 1.867, "C281": 1.915}, "bond_angles_degrees": [99.4, 107.7, 109.7, 109.9, 111.0, 118.2], "iao_charge": 1.11, "iao_charge_in_the_clean_stack": 1.06}, {"atom": "Si55", "bonds_angstrom": {"C70": 1.86, "C40": 1.861, "C37": 1.875, "C281": 1.942}, "bond_angles_degrees": [96.5, 109.3, 109.8, 110.4, 114.2, 115.7], "iao_charge": 1.1, "iao_charge_in_the_clean_stack": 1.05}, {"atom": "Si60", "bonds_angstrom": {"C75": 1.852, "C45": 1.866, "C44": 1.88, "C281": 1.898}, "bond_angles_degrees": [99.9, 108.0, 108.5, 111.1, 113.4, 115.0], "iao_charge": 1.1, "iao_charge_in_the_clean_stack": 1.05}], "new_bonds_angstrom": {"C39–C281": 1.3, "Si46–C281": 1.91, "Si55–C281": 1.94, "Si60–C281": 1.9}, "broken_bonds_angstrom": {"C39–Si46": 2.56, "C39–Si55": 2.55, "C39–Si60": 2.44}, "largest_move_of_a_host_atom_angstrom": {"within 5 Å": 0.9, "beyond": 0.22}, "hirshfeld_spins": {"C39": 0.45, "C281": 0.11, "Si60": 0.07}, "hyperfine_couplings_MHz": [{"atom": "C39", "isotope": "C-13", "isotropic": 57.7, "principal_values": [-3.7, 1.9, 174.8]}, {"atom": "Si60", "isotope": "Si-29", "isotropic": -90.1, "principal_values": [-106.7, -82.8, -80.8]}, {"atom": "C13", "isotope": "C-13", "isotropic": 54.7, "principal_values": [51.6, 51.6, 61.0]}, {"atom": "Si46", "isotope": "Si-29", "isotropic": -35.1, "principal_values": [-43.5, -31.0, -30.8]}], "localised_orbitals": [{"eV": 0.27, "spin": "up", "filling": 1.0, "share_on_the_near_atoms": 0.77, "largest_shares": {"C39": 0.38, "C281": 0.15, "Si60": 0.06}}, {"eV": 2.08, "spin": "up", "filling": 0.0, "share_on_the_near_atoms": 0.74, "largest_shares": {"C39": 0.4, "C281": 0.11}}, {"eV": 2.34, "spin": "down", "filling": 0.0, "share_on_the_near_atoms": 0.73, "largest_shares": {"C39": 0.4, "C281": 0.1}}, {"eV": 2.37, "spin": "down", "filling": 0.0, "share_on_the_near_atoms": 0.72, "largest_shares": {"C39": 0.38, "C281": 0.1}}], "included_correction_for_periodic_images_eV": 0.09, "near_atoms_angstrom": {"C281": [-0.01, 0.0, 0.06], "C39": [-0.02, -0.09, -1.24], "Si60": [-0.47, -1.8, 0.44], "Si46": [1.77, 0.59, 0.46], "Si55": [-1.38, 1.34, 0.37], "Si84": [-0.03, 0.02, 2.86], "C70": [-1.32, 1.27, 2.23], "C61": [1.7, 0.53, 2.29], "C75": [-0.46, -1.74, 2.29], "Si24": [0.04, 0.04, -2.99], "C31": [2.95, -0.7, -0.17], "C45": [0.86, -2.9, -0.27], "C44": [-2.14, -2.16, -0.33], "C32": [2.08, 2.24, -0.37], "C37": [-3.0, 0.76, -0.38], "C40": [-0.88, 2.97, -0.38], "C1": [1.43, -1.23, -2.97]}}, "change of HSE06's formation energy in a cell of twice the area, eV": 0.02, "higher_forms_without_the_electronic_search": {"r²SCAN": [{"eV_higher": 0.12, "net_spin_moment_mu_B": 1, "new_bonds_angstrom": {"C39–C281": 1.32, "Si46–C281": 1.84, "Si55–C281": 1.84}, "broken_bonds_angstrom": {"C39–Si46": 2.65, "C39–Si55": 2.66}}, {"eV_higher": 0.15, "net_spin_moment_mu_B": 1, "new_bonds_angstrom": {"C39–C281": 1.32, "Si55–C281": 1.84, "Si60–C281": 1.84}, "broken_bonds_angstrom": {"C39–Si55": 2.64, "C39–Si60": 2.67}}, {"eV_higher": 0.19, "net_spin_moment_mu_B": 1, "new_bonds_angstrom": {"C6–C281": 1.53, "Si24–O251": 1.92, "Si24–C281": 1.77, "C39–C281": 1.52}, "broken_bonds_angstrom": {"C6–Si24": 2.51, "Si24–C39": 2.94}}]}}, {"charge": "0", "formation_energy_eV": {"HSE06": 5.93, "HISS": 6.15, "r²SCAN": 5.83}, "in_HSE06": {"net_spin_moment_mu_B": 0, "atoms": [{"atom": "C281", "bonds_angstrom": {"C39": 1.393, "Si46": 1.858, "Si60": 1.858, "Si55": 1.886}, "bond_angles_degrees": [76.7, 111.2, 114.5, 115.4, 115.7, 117.9], "iao_charge": -0.81}, {"atom": "C39", "bonds_angstrom": {"C281": 1.393, "Si24": 1.763, "Si46": 2.05}, "bond_angles_degrees": [61.9, 134.6, 163.4], "iao_charge": -0.45, "iao_charge_in_the_clean_stack": -1.05}, {"atom": "Si55", "bonds_angstrom": {"C70": 1.877, "C37": 1.879, "C40": 1.885, "C281": 1.886}, "bond_angles_degrees": [99.1, 108.8, 110.5, 111.9, 112.7, 113.7], "iao_charge": 1.08, "iao_charge_in_the_clean_stack": 1.05}, {"atom": "Si60", "bonds_angstrom": {"C281": 1.858, "C75": 1.864, "C45": 1.874, "C44": 1.882}, "bond_angles_degrees": [101.0, 108.9, 110.6, 110.9, 111.2, 113.9], "iao_charge": 1.09, "iao_charge_in_the_clean_stack": 1.05}], "new_bonds_angstrom": {"C39–C281": 1.39, "Si46–C281": 1.86, "Si55–C281": 1.89, "Si60–C281": 1.86}, "broken_bonds_angstrom": {"C39–Si55": 2.72, "C39–Si60": 2.76}, "largest_move_of_a_host_atom_angstrom": {"within 5 Å": 1.1, "beyond": 0.19}, "localised_orbitals": [{"eV": 0.85, "spin": "both", "filling": 1.0, "share_on_the_near_atoms": 0.78, "largest_shares": {"C39": 0.3, "C281": 0.15, "C61": 0.07, "Si46": 0.06}}, {"eV": 2.88, "spin": "both", "filling": 0.0, "share_on_the_near_atoms": 0.79, "largest_shares": {"C39": 0.44, "C281": 0.08, "C1": 0.07}}], "included_correction_for_periodic_images_eV": 0.0, "near_atoms_angstrom": {"C281": [0.0, 0.0, 0.0], "C39": [0.58, 0.2, -1.25], "Si46": [1.73, 0.55, 0.41], "Si60": [-0.47, -1.75, 0.4], "Si55": [-1.36, 1.27, 0.34], "Si84": [0.01, 0.03, 2.83], "C70": [-1.31, 1.26, 2.21], "C75": [-0.44, -1.72, 2.26], "Si24": [0.01, 0.08, -2.91], "C61": [1.74, 0.55, 2.3], "C45": [0.85, -2.9, -0.28], "C31": [2.98, -0.73, -0.13], "C44": [-2.15, -2.18, -0.34], "C40": [-0.88, 2.95, -0.37], "C32": [2.1, 2.26, -0.31], "C37": [-3.02, 0.76, -0.37], "C1": [1.37, -1.27, -2.97]}}, "change of HSE06's formation energy in a cell of twice the area, eV": -0.02, "higher_forms_without_the_electronic_search": {"r²SCAN": [{"eV_higher": 0.02, "net_spin_moment_mu_B": 2, "new_bonds_angstrom": {"C39–C281": 1.36, "Si46–C281": 1.86, "Si55–C281": 1.87, "Si60–C281": 1.85}, "broken_bonds_angstrom": {"C39–Si46": 2.43, "C39–Si55": 2.32, "C39–Si60": 2.7}}, {"eV_higher": 0.1, "net_spin_moment_mu_B": 0, "new_bonds_angstrom": {"Si24–C281": 1.76, "C39–C281": 1.39, "Si55–C281": 2.01}, "broken_bonds_angstrom": {"Si24–C39": 2.92}}, {"eV_higher": 0.51, "net_spin_moment_mu_B": 0, "new_bonds_angstrom": {"C6–Si202": 2.1, "C6–C281": 1.41, "Si22–C281": 2.0, "Si24–C281": 1.98, "Si29–C281": 1.88, "Si213–O272": 1.81, "Si215–O241": 1.98}, "broken_bonds_angstrom": {"C6–Si22": 2.73, "C6–Si24": 3.06, "C6–Si29": 2.52, "Si202–O272": 2.41}}, {"eV_higher": 0.95, "net_spin_moment_mu_B": 0, "new_bonds_angstrom": {"C39–C281": 1.37, "Si55–C281": 1.86, "Si60–C281": 1.72}, "broken_bonds_angstrom": {"C39–Si60": 2.88}}]}}, {"charge": "−1", "formation_energy_eV": {"HSE06": 7.76, "HISS": 8.26, "r²SCAN": 7.24}, "in_HSE06": {"net_spin_moment_mu_B": 1, "atoms": [{"atom": "C281", "bonds_angstrom": {"C6": 1.509, "Si29": 1.85, "Si22": 1.906, "Si24": 1.954}, "bond_angles_degrees": [95.0, 106.0, 107.4, 107.7, 111.7, 128.2], "iao_charge": -0.75}, {"atom": "C6", "bonds_angstrom": {"C281": 1.509, "Si215": 1.806, "Si202": 1.964}, "bond_angles_degrees": [114.5, 122.7, 122.7], "iao_charge": -0.61, "iao_charge_in_the_clean_stack": -1.1}, {"atom": "Si22", "bonds_angstrom": {"C5": 1.869, "C9": 1.899, "C37": 1.902, "C281": 1.906}, "bond_angles_degrees": [107.6, 108.2, 108.7, 109.3, 109.8, 113.0], "iao_charge": 1.07, "iao_charge_in_the_clean_stack": 1.06}, {"atom": "Si24", "bonds_angstrom": {"C13": 1.873, "C1": 1.902, "C281": 1.954, "C39": 1.96}, "bond_angles_degrees": [104.5, 105.2, 106.3, 111.2, 112.7, 115.9], "iao_charge": 1.05, "iao_charge_in_the_clean_stack": 1.07}, {"atom": "Si29", "bonds_angstrom": {"C44": 1.847, "C281": 1.85, "C12": 1.853, "C15": 1.903}, "bond_angles_degrees": [104.6, 106.1, 109.5, 110.1, 111.4, 115.0], "iao_charge": 1.05, "iao_charge_in_the_clean_stack": 1.05}, {"atom": "Si202", "bonds_angstrom": {"O245": 1.655, "O226": 1.67, "C12": 1.864, "C6": 1.964}, "bond_angles_degrees": [91.9, 95.7, 97.6, 102.6, 125.7, 148.8], "iao_charge": 1.46, "iao_charge_in_the_clean_stack": 1.66}, {"atom": "O272", "bonds_angstrom": {"Si215": 1.593, "Si213": 1.733}, "bond_angles_degrees": [124.3], "iao_charge": -0.92, "iao_charge_in_the_clean_stack": -0.9}], "new_bonds_angstrom": {"C6–Si202": 1.96, "C6–C281": 1.51, "Si22–C281": 1.91, "Si24–C281": 1.95, "Si29–C281": 1.85, "Si213–O272": 1.73}, "broken_bonds_angstrom": {"C6–Si22": 2.74, "C6–Si24": 3.12, "C6–Si29": 2.49, "Si202–O272": 2.83}, "largest_move_of_a_host_atom_angstrom": {"within 5 Å": 1.58, "beyond": 0.76}, "hirshfeld_spins": {"C6": 0.53}, "hyperfine_couplings_MHz": [{"atom": "C6", "isotope": "C-13", "isotropic": 66.4, "principal_values": [3.2, 4.8, 191.1]}, {"atom": "Si22", "isotope": "Si-29", "isotropic": -104.4, "principal_values": [-119.9, -97.2, -96.3]}, {"atom": "Si24", "isotope": "Si-29", "isotropic": -40.0, "principal_values": [-46.6, -36.9, -36.3]}, {"atom": "Si202", "isotope": "Si-29", "isotropic": 40.0, "principal_values": [33.6, 41.1, 45.4]}], "localised_orbitals": [{"eV": 0.76, "spin": "up", "filling": 1.0, "share_on_the_near_atoms": 0.81, "largest_shares": {"C6": 0.41, "C281": 0.11}}, {"eV": 3.14, "spin": "down", "filling": 0.0, "share_on_the_near_atoms": 0.78, "largest_shares": {"C6": 0.42, "Si202": 0.07}}], "included_correction_for_periodic_images_eV": 0.15, "near_atoms_angstrom": {"C39": [-0.06, -0.04, -0.37], "Si46": [1.62, 0.49, 0.35], "Si55": [-1.34, 1.2, 0.29], "Si60": [-0.46, -1.74, 0.35], "Si24": [-0.04, -0.07, -2.33], "C61": [1.64, 0.49, 2.24], "C70": [-1.34, 1.21, 2.19], "Si84": [-0.06, -0.01, 2.85], "C75": [-0.47, -1.73, 2.24], "C31": [2.93, -0.75, -0.13], "C32": [2.06, 2.2, -0.31], "C45": [0.84, -2.96, -0.24], "C40": [-0.92, 2.93, -0.32], "C44": [-2.17, -2.26, -0.22], "C37": [-3.05, 0.72, -0.34], "C13": [0.34, 1.7, -2.82], "C1": [1.37, -1.24, -2.83], "C281": [-1.84, -0.62, -2.85], "Si29": [-2.17, -2.26, -2.06], "Si22": [-3.06, 0.71, -2.24], "C15": [-0.81, -3.43, -2.69], "C9": [-2.64, 2.45, -2.88], "C6": [-2.33, -1.03, -4.22], "C12": [-3.84, -2.76, -2.7], "C5": [-4.77, 0.22, -2.82], "Si215": [-1.88, -0.15, -5.73], "Si202": [-3.44, -2.63, -4.51], "O245": [-2.42, -3.63, -5.36], "O272": [-2.98, -0.83, -6.65], "O226": [-4.85, -3.3, -5.1], "Si213": [-3.04, -0.68, -8.38]}}, "change of HSE06's formation energy in a cell of twice the area, eV": -0.18, "higher_forms_without_the_electronic_search": {"r²SCAN": [{"eV_higher": 0.27, "net_spin_moment_mu_B": 1, "new_bonds_angstrom": {"C6–C281": 1.48, "Si22–C281": 1.83, "Si24–C281": 1.83, "Si29–C281": 1.83}, "broken_bonds_angstrom": {"C6–Si22": 2.83, "C6–Si24": 2.74}}, {"eV_higher": 0.53, "net_spin_moment_mu_B": 1, "new_bonds_angstrom": {"C39–C281": 1.44, "Si46–C281": 1.86, "Si55–C281": 1.81, "Si60–C281": 1.82}, "broken_bonds_angstrom": {"C39–Si55": 2.74, "C39–Si60": 2.68}}, {"eV_higher": 0.58, "net_spin_moment_mu_B": 1, "new_bonds_angstrom": {"C39–C281": 1.44, "Si46–C281": 1.81, "Si55–C281": 1.87, "Si60–C281": 1.81}, "broken_bonds_angstrom": {"C39–Si46": 2.68, "C39–Si60": 2.74}}, {"eV_higher": 0.64, "net_spin_moment_mu_B": 1, "new_bonds_angstrom": {"C39–C281": 1.44, "Si46–C281": 1.81, "Si55–C281": 1.8, "Si60–C281": 1.87}, "broken_bonds_angstrom": {"C39–Si46": 2.66, "C39–Si55": 2.7}}, {"eV_higher": 1.25, "net_spin_moment_mu_B": 1, "new_bonds_angstrom": {"Si24–C281": 1.84, "C39–Si84": 2.08, "C39–C281": 1.43, "Si46–C281": 1.9, "Si60–C281": 1.86}, "broken_bonds_angstrom": {"Si24–C39": 2.93}}]}}, {"charge": "−2", "formation_energy_eV": {"HSE06": 10.37, "HISS": 11.31, "r²SCAN": 9.47}, "in_HSE06": {"net_spin_moment_mu_B": 0, "atoms": [{"atom": "C281", "bonds_angstrom": {"C6": 1.561, "Si29": 1.825, "Si22": 1.868, "Si24": 1.92}, "bond_angles_degrees": [88.1, 107.2, 109.3, 109.8, 113.8, 126.9], "iao_charge": -0.76}, {"atom": "C6", "bonds_angstrom": {"C281": 1.561, "Si215": 1.759, "Si202": 1.843}, "bond_angles_degrees": [116.3, 117.1, 126.3], "iao_charge": -0.95, "iao_charge_in_the_clean_stack": -1.1}, {"atom": "Si22", "bonds_angstrom": {"C281": 1.868, "C5": 1.87, "C9": 1.904, "C37": 1.916}, "bond_angles_degrees": [107.6, 108.5, 108.6, 108.9, 109.6, 113.5], "iao_charge": 1.05, "iao_charge_in_the_clean_stack": 1.06}, {"atom": "Si24", "bonds_angstrom": {"C13": 1.882, "C1": 1.911, "C281": 1.92, "C39": 1.969}, "bond_angles_degrees": [103.6, 105.6, 106.2, 110.3, 112.4, 117.5], "iao_charge": 1.04, "iao_charge_in_the_clean_stack": 1.07}, {"atom": "Si29", "bonds_angstrom": {"C281": 1.825, "C12": 1.848, "C44": 1.891, "C15": 1.903}, "bond_angles_degrees": [106.7, 107.2, 107.6, 110.0, 112.5, 112.9], "iao_charge": 1.07, "iao_charge_in_the_clean_stack": 1.05}, {"atom": "Si202", "bonds_angstrom": {"O245": 1.683, "O226": 1.704, "C6": 1.843, "C12": 1.883}, "bond_angles_degrees": [92.3, 93.4, 95.4, 105.0, 125.7, 150.6], "iao_charge": 1.39, "iao_charge_in_the_clean_stack": 1.66}, {"atom": "O272", "bonds_angstrom": {"Si215": 1.592, "Si213": 1.692}, "bond_angles_degrees": [133.4], "iao_charge": -0.93, "iao_charge_in_the_clean_stack": -0.9}], "new_bonds_angstrom": {"C6–Si202": 1.84, "C6–C281": 1.56, "Si22–C281": 1.87, "Si24–C281": 1.92, "Si29–C281": 1.83, "Si213–O272": 1.69}, "broken_bonds_angstrom": {"C6–Si22": 2.81, "C6–Si24": 3.12, "C6–Si29": 2.36, "Si202–O272": 2.9}, "largest_move_of_a_host_atom_angstrom": {"within 5 Å": 1.63, "beyond": 0.88}, "localised_orbitals": [{"eV": 2.16, "spin": "both", "filling": 1.0, "share_on_the_near_atoms": 0.82, "largest_shares": {"C6": 0.47}}], "included_correction_for_periodic_images_eV": 0.51, "near_atoms_angstrom": {"C39": [-0.07, -0.03, -0.35], "Si46": [1.61, 0.49, 0.35], "Si55": [-1.35, 1.2, 0.29], "Si60": [-0.47, -1.74, 0.34], "Si24": [-0.07, -0.08, -2.32], "C61": [1.63, 0.5, 2.24], "Si84": [-0.07, -0.01, 2.85], "C70": [-1.34, 1.22, 2.2], "C75": [-0.48, -1.73, 2.24], "C31": [2.92, -0.75, -0.13], "C32": [2.06, 2.2, -0.3], "C45": [0.84, -2.96, -0.24], "C40": [-0.93, 2.94, -0.31], "C44": [-2.17, -2.26, -0.24], "C37": [-3.06, 0.73, -0.32], "C13": [0.33, 1.69, -2.81], "C1": [1.36, -1.24, -2.83], "C281": [-1.85, -0.59, -2.83], "Si29": [-2.16, -2.25, -2.13], "Si22": [-3.06, 0.71, -2.23], "C15": [-0.8, -3.45, -2.7], "C9": [-2.65, 2.46, -2.85], "C6": [-2.31, -1.14, -4.21], "C12": [-3.84, -2.77, -2.67], "C5": [-4.77, 0.23, -2.8], "Si215": [-1.86, -0.22, -5.64], "Si202": [-3.4, -2.61, -4.49], "O245": [-2.45, -3.69, -5.37], "O272": [-2.85, -0.83, -6.73], "O226": [-4.85, -3.29, -5.08], "Si213": [-2.98, -0.65, -8.4]}}, "change of HSE06's formation energy in a cell of twice the area, eV": -0.02, "higher_forms_without_the_electronic_search": {"r²SCAN": [{"eV_higher": 1.29, "net_spin_moment_mu_B": 0, "new_bonds_angstrom": {"C39–C281": 1.5, "Si46–C281": 1.98, "Si55–C281": 1.71, "Si60–C281": 2.02, "Si84–C281": 2.01}, "broken_bonds_angstrom": {"C39–Si55": 2.88}}, {"eV_higher": 1.42, "net_spin_moment_mu_B": 0, "new_bonds_angstrom": {"Si16–C39": 2.02, "C39–C281": 1.49, "Si46–C281": 1.82, "Si55–C281": 1.82, "Si60–C281": 1.83}, "broken_bonds_angstrom": {"C39–Si55": 2.97, "C39–Si60": 2.36}}, {"eV_higher": 1.52, "net_spin_moment_mu_B": 0, "new_bonds_angstrom": {"Si24–C281": 1.78, "C39–Si84": 2.0, "C39–C281": 1.5, "Si55–C281": 1.85, "Si60–C281": 1.85}, "broken_bonds_angstrom": {"Si24–C39": 2.97}}, {"eV_higher": 1.64, "net_spin_moment_mu_B": 0, "new_bonds_angstrom": {"Si24–C281": 1.78, "C39–Si84": 2.02, "C39–C281": 1.51, "Si46–C281": 1.86, "Si55–C281": 1.86}, "broken_bonds_angstrom": {"Si24–C39": 2.99}}]}}], "to_add_to_HSE06's_formation_energies_eV": {"with C from 4H-SiC that is in equilibrium with the element Si": 0.55}, "charges_tried_and_not_held": {"r²SCAN": {"+4": "a hole lay in the stack's own filled states, wholly or in part", "+3": "a hole lay in the stack's own filled states, wholly or in part"}}, "agreement_of_the_functionals": {"formation_energies_of_one_sign": "5 of 5"}, "run_times": ["r²SCAN relaxation in our DFT code, 63 runs (280 to 281 atoms): 40 to 1,079 s each on 16 vCPUs (AMD EPYC, AMD EPYC 9755, Intel Xeon, Intel Xeon 6975P-C, Intel Xeon Platinum 8488C).", "search of the defect's forms with the learned potential PET-MAD, 2 runs (281 atoms): 494 to 546 s each on 16 vCPUs (AMD EPYC, Intel Xeon).", "r²SCAN single point with a search for lower states in our DFT code, 8 runs (280 to 281 atoms): 90 to 473 s each on 16 vCPUs (AMD EPYC, Intel Xeon).", "r²SCAN rough single points on the proposed forms in our DFT code, 8 runs (281 atoms): 71 to 230 s each on 16 vCPUs (AMD EPYC, Intel Xeon, Intel Xeon 6975P-C).", "relaxations with a learned potential, and not DFT, 10 runs (281 atoms): 8 to 17 s each on one shared H100.", "HSE06 relaxation in our DFT code, 9 runs (280 to 281 atoms): 263 to 2,409 s each on 16 vCPUs (AMD EPYC, Intel Xeon).", "HSE06 single point with a search for lower states in our DFT code (280 atoms): 31 s on one H200.", "HSE06 single point with a search for lower states in our DFT code, 13 runs (281 atoms): 550 to 2,236 s each on 32 vCPUs (AMD EPYC, Intel Xeon).", "HISS single point with a search for lower states in our DFT code, 5 runs (281 atoms): 482 to 1,713 s each on 32 vCPUs (AMD EPYC, Intel Xeon).", "HISS single point with a search for lower states in our DFT code (280 atoms): 70 s on one H200.", "TASK single point with a search for lower states in our DFT code, 6 runs (280 to 281 atoms): 89 to 336 s each on 16 vCPUs (AMD EPYC, Intel Xeon).", "HSE06 relaxation in our DFT code (560 atoms): 70 s on one H200.", "HSE06 relaxation in our DFT code, 5 runs (561 atoms): 34 to 80 s each on one H100."]}